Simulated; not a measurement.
{"formula": "NaLi3Ru2O6", "space_group": "C2/m", "property": "relaxed structure and formation energy", "method": {"name": "r²SCAN", "program": "dft", "known_error": "On oxides and halides in our tests, it missed measured formation enthalpies by 0.07 eV per atom and volumes by 1% on average. Its competing phases and elements may have used any of our builds. Put on one zero, their energies agreed within 0.13 meV per atom in nine of ten, but about one magnetic run in fifty ended in another state."}, "notes": ["DFT took every step of the relaxation. No distortion of lower symmetry was looked for, except any that an order of spins or orbitals brings, so the crystal may be unstable against one.", "The hull is built from a list of measured and predicted phases of these elements, in the same method. Most of those were relaxed by a learned potential and then loosely by DFT, which in a few left the potential's cell as it was.", "In our tests the cohesive energies of 22 transition metals missed by 0.4 eV per atom on average, and a compound carries its elements' errors in proportion.", "The states at the Fermi level are averaged over about 0.1 eV.", "A label such as Li1 counts that element's sites, in the structure's order.", "The formation energy is relative to bcc Na, bcc Li, hcp Ru and O₂ molecules.", "Our list of phases has no other structure of this formula, so none was compared.", "Without a U, r²SCAN can turn an insulating oxide or halide with moments into a metal.", "The calculation leaves out spin–orbit coupling, which is strong on Ru, and can change or remove the moments, and with them the order and any gap.", "r²SCAN can give a metal moments that are too large, or that the real one lacks, and can choose the wrong order."], "caution": "Some of these results are doubtful; see the notes after them.", "values": {"formation_energy_eV_per_atom": -1.656, "energy_above_hull_meV_per_atom": 17, "cohesive_energy_eV_per_atom": 4.61, "band_gap_eV": 0.0, "states_at_fermi_level_per_eV_per_atom": 0.08, "unenhanced_sommerfeld_coefficient_mJ_per_K2_per_mol_of_atoms": 0.19, "density_g_per_cm3": 5.02, "volume_Å3_per_atom": 9.43, "magnetic_order": "antiferromagnetic", "kind_of_order_is_decided_in_this_method": false, "net_moment_μB_per_formula_unit": 0.0, "dimensions_of_bonding": 3, "is_polar": false, "nearest_neighbours_Å": {"Ru–O": 1.97, "Li–O": 1.99, "Na–O": 2.24}, "neighbours": {"Na": "6 O at 2.24 Å [NaO₆ octahedron, angles 84 to 96°]", "Li1": "6 O (2 at 1.99 and 4 at 2.14 Å) [LiO₆ octahedron, angles 84 to 96°]", "Li2": "6 O (2 at 2.12, 2 at 2.17 and 2 at 2.22 Å) [LiO₆ octahedron, angles 83 to 99°]", "Ru": "6 O (2 at 1.97, 2 at 2.03 and 2 at 2.06 Å) [RuO₆ octahedron, angles 82 to 94°]", "O1": "3 Li (1 at 1.99 and 2 at 2.22 Å), 2 Ru at 2.03 Å and 1 Na at 2.24 Å", "O2": "2 Ru at 1.97 and 2.06 Å, 3 Li (1 at 2.12, 1 at 2.14 and 1 at 2.17 Å) and 1 Na at 2.24 Å"}, "shortest_distances_of_other_pairs_Å": {"Ru–Ru": 2.89, "Na–Li": 2.91, "Li–Li": 2.93, "Li–Ru": 2.94, "Na–Ru": 3.07}, "lowest_mixture_of_other_formulas": [{"formula": "Li2RuO3", "space_group": "C2/m", "share_of_atoms": 0.667, "formation_energy_eV_per_atom": -1.718, "structure_is_from": "OQMD"}, {"formula": "Na3LiRu2O6", "space_group": "C2/m", "share_of_atoms": 0.333, "formation_energy_eV_per_atom": -1.584, "structure_is_from": "OQMD"}], "energy_above_that_mixture_meV_per_atom": 17}, "structure": {"cell": {"a": 5.041, "b": 8.952, "c": 5.311, "beta": 109.18}, "sites": [["Na", "2a", 0, 0, 0], ["Li", "2d", 0, 0.5, 0.5], ["Li", "4g", 0, 0.3366, 0], ["Ru", "4h", 0, 0.1713, 0.5], ["O", "4i", 0.2366, 0, 0.7094], ["O", "8j", 0.2552, 0.1779, 0.2668]], "relaxed_in": "r²SCAN", "before_relaxation": {"source": "a calculated one, made by putting other elements into a structure from the Materials Project or the Crystallography Open Database and relaxing it with the learned potential PET-OMat", "space_group": "C2/m", "cell": {"a": 5.163, "b": 9.006, "c": 5.363, "beta": 109.86}, "sites": [["Na", "2a", 0, 0, 0], ["Li", "2d", 0, 0.5, 0.5], ["Li", "4g", 0, 0.3359, 0], ["Ru", "4h", 0, 0.1656, 0.5], ["O", "4i", 0.2449, 0, 0.7197], ["O", "8j", 0.2489, 0.1799, 0.2743]]}}, "notes_on_the_results": {"notes": ["Through its 6 O, Na shares edges with 8 Li and 4 Ru, and corners with 2 Li and 4 Ru. Through its 6 O, Li1 shares edges with 2 Na, 4 Li and 6 Ru, and corners with 2 Na and 4 Li (Li–O–Li 174°). Through its 6 O, Li2 shares edges with 3 Na, 5 Li and 4 Ru, and corners with 2 Li (Li–O–Li 174°) and 4 Ru. Through its 6 O, Ru shares edges with 2 Na, 7 Li and 3 Ru, and corners with 2 Na and 4 Li.", "Started from a learned potential's guess instead, DFT relaxes the crystal into another form, which isn't clearly lower.", "The magnetic order is undecided, since the lowest states are too close to rank with confidence.", "It has no gap, as the valence and conduction bands overlap, by at least 0.22 eV."]}, "run_times": {"relaxation_and_ground_state": ["The learned potential PET-MAD, first guess at the structure, which DFT may not use (12 atoms): 10 s on 4 vCPUs (AMD EPYC).", "r²SCAN single point, 18 runs (12 atoms): from 7 s (180 k-points, light settings) to 25 s (180 k-points, spin-polarised, light settings) on 4 vCPUs, summing to 4.2 min.", "r²SCAN single point, 45 runs (spin-polarised): from 6 s (24 atoms, 96 k-points, light settings) to 3.1 min (48 atoms, 210 k-points) on 16 vCPUs, summing to 16 min.", "r²SCAN relaxation, 13 runs (spin-polarised): from 11 s (24 atoms, 108 k-points, 9 steps) to 5.1 min (48 atoms, 96 k-points, 13 steps) on 16 vCPUs, summing to 16 min.", "r²SCAN single point (48 atoms, 60 k-points, spin-polarised, light settings): 3.0 min on 16 vCPUs (Intel Xeon).", "r²SCAN single point with band energies, 2 runs (24 atoms, 432 k-points, spin-polarised): 34 s (bands at 20 k-points) and 65 s (bands at 310 k-points) on 16 vCPUs (Intel Xeon).", "Together these used 10 vCPU-hours."]}}